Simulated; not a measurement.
{"formula": "C8H5F3O2", "space_group": "P2_1/c", "property": "electric field gradients and quadrupole couplings", "method": {"name": "r²SCAN+rVV10", "program": "dft", "known_error": "In our tests on 74 crystals, 83 quadrupole couplings of various elements lay typically 10% from the measured ones, and within 25% four times in five, though small ones can be far off."}, "notes": ["The gradients are for atoms at rest. Vzz is the tensor's principal value of largest size. A coupling is the size of eQVzz/h, for the isotope's tabulated quadrupole moment Q (Stone, IAEA, INDC(NDS)-0833, 2021). A site's number counts its element's sites in the structure's order.", "Our tests had no ²H. Where water or a CH₃, NH₃ or NH₄ group turns, a measured coupling is an average, and can be far smaller.", "The remaining notes are on the crystal's structure and ground state.", "In a crystal of molecules, the gap in r²SCAN+rVV10 was typically 35 to 45% narrower than by G₀W₀ in our tests."], "structure": {"cell": {"a": 4.681, "b": 20.264, "c": 7.784, "beta": 108.5}, "sites": [["C", "4e", -0.0182, 0.1038, 0.4887], ["C", "4e", 0.0124, 0.1751, 0.7408], ["C", "4e", 0.1322, 0.6557, 0.937], ["C", "4e", 0.2373, 0.071, 0.594], ["C", "4e", 0.2695, 0.1426, 0.8472], ["C", "4e", 0.3501, 0.5494, 0.6235], ["C", "4e", 0.3835, 0.089, 0.7736], ["C", "4e", 0.4158, 0.169, 0.0362], ["H", "4e", 0.0733, 0.7167, 0.7037], ["H", "4e", 0.1277, 0.5887, 0.15], ["H", "4e", 0.0612, 0.0134, 0.1483], ["H", "4e", 0.3332, 0.6816, 0.0164], ["H", "4e", 0.3248, 0.0302, 0.5367], ["O", "4e", 0.24, 0.5511, 0.4573], ["O", "4e", 0.2439, 0.5116, 0.7259], ["F", "4e", 0.2864, 0.6801, 0.4254], ["F", "4e", 0.2975, 0.2278, 0.0596], ["F", "4e", 0.3779, 0.129, 0.1654]], "relaxed_in": "r²SCAN+rVV10", "starting_structure": "a measured one from the Crystallography Open Database"}, "values": {"sites": {"C1": {"Vzz_1e21_V_per_m2": 3.53, "asymmetry": 0.04}, "C2": {"Vzz_1e21_V_per_m2": 3.15, "asymmetry": 0.22}, "C3": {"Vzz_1e21_V_per_m2": 3.5, "asymmetry": 0.1}, "C4": {"Vzz_1e21_V_per_m2": 3.56, "asymmetry": 0.21}, "C5": {"Vzz_1e21_V_per_m2": -1.88, "asymmetry": 0.76}, "C6": {"Vzz_1e21_V_per_m2": 3.59, "asymmetry": 0.78}, "C7": {"Vzz_1e21_V_per_m2": 1.83, "asymmetry": 0.79}, "C8": {"Vzz_1e21_V_per_m2": -3.92, "asymmetry": 0.07}, "H1": {"Vzz_1e21_V_per_m2": 2.88, "asymmetry": 0.06, "isotope": "2H", "quadrupole_coupling_size_MHz": 0.199, "highest_NQR_line_MHz": 0.152}, "H2": {"Vzz_1e21_V_per_m2": 2.81, "asymmetry": 0.06, "isotope": "2H", "quadrupole_coupling_size_MHz": 0.194, "highest_NQR_line_MHz": 0.148}, "H3": {"Vzz_1e21_V_per_m2": 2.31, "asymmetry": 0.17, "isotope": "2H", "quadrupole_coupling_size_MHz": 0.16, "highest_NQR_line_MHz": 0.127}, "H4": {"Vzz_1e21_V_per_m2": 2.87, "asymmetry": 0.05, "isotope": "2H", "quadrupole_coupling_size_MHz": 0.198, "highest_NQR_line_MHz": 0.151}, "H5": {"Vzz_1e21_V_per_m2": 2.87, "asymmetry": 0.05, "isotope": "2H", "quadrupole_coupling_size_MHz": 0.198, "highest_NQR_line_MHz": 0.151}, "O1": {"Vzz_1e21_V_per_m2": -13.1, "asymmetry": 0.4, "Vzz_axis": "at 86° to its shortest bond (to C)", "isotope": "17O", "quadrupole_coupling_size_MHz": 8.13, "highest_NQR_line_MHz": 2.37}, "O2": {"Vzz_1e21_V_per_m2": 12.7, "asymmetry": 0.17, "Vzz_axis": "at 45° to the line to its nearest atom, an H", "isotope": "17O", "quadrupole_coupling_size_MHz": 7.84, "highest_NQR_line_MHz": 2.34}, "F1": {"Vzz_1e21_V_per_m2": 27.5, "asymmetry": 0.03}, "F2": {"Vzz_1e21_V_per_m2": 27.2, "asymmetry": 0.03}, "F3": {"Vzz_1e21_V_per_m2": 27.6, "asymmetry": 0.03}}}, "ground_state": {"method": "r²SCAN+rVV10", "program": "dft", "energy_above_hull_meV_per_atom": 226, "magnetic_order": "none"}, "notes_on_the_results": {"notes": ["By Löwdin's projections, O1's p orbital along the axis of Vzz holds 1.80 electrons, and the two across it 1.49 each on average; O2's p orbital along the axis of Vzz holds 1.36 electrons, and the two across it 1.73 each on average. These counts move charge from anions to cations, so they compare only between sites with like neighbours, and to about 0.03 electron. In our tests such counts followed large changes of a gradient, but not always those of about 10%.", "The remaining notes are on the crystal's structure and ground state.", "Its volume ends 8% smaller than in the measured structure from which it began. The calculation leaves out thermal and zero-point expansion."]}, "run_times": {"this_property": ["r²SCAN+rVV10 single point with electric field gradients (72 atoms, 54 k-points): 33 s on 16 vCPUs (Intel Xeon).", "r²SCAN+rVV10 single point (72 atoms, 54 k-points): 57 s on 16 vCPUs (Intel Xeon).", "Together these used 24 vCPU-minutes."]}}